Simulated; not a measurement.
{"formula": "AgSn(SO4)2", "space_group": "R-3", "property": "electric field gradients and quadrupole couplings", "method": {"name": "r²SCAN", "program": "dft", "known_error": "In our tests on 74 crystals, none a known magnet or with a U, 83 quadrupole couplings lay typically 10% from the measured ones, but small ones can be far off, and in four salts with nearly degenerate d orbitals Fe's Mössbauer splittings were mostly 1.6 to 3 times too large."}, "notes": ["The gradients are for atoms at rest. Vzz is the tensor's principal value of largest size. A coupling is the size of eQVzz/h, for the isotope's tabulated quadrupole moment Q (Stone, IAEA, INDC(NDS)-0833, 2021). A site's number counts its element's sites in the structure's order.", "Spin–orbit coupling is left out, which can move the gradients at and beside Sn. In our tests it moved some heavy elements' by next to nothing, and Bi's in Bi₂Se₃ by over half.", "The gradients are those of the magnetic state, whose order, uneven filling of the orbitals or slight distortion can give a site a gradient or an asymmetry that the structure's symmetry forbids. Where it makes a site's atoms differ, the largest is given. An NQR line leaves out the hyperfine field of that order, which would split it.", "The remaining notes are on the crystal's structure and ground state.", "r²SCAN can choose the wrong magnetic order, or give one to a crystal that really has none."], "caution": "The crystal's structure or ground state is in some doubt; see the notes after the results.", "structure": {"cell": {"a": 4.923, "c": 21.672}, "sites": [["Ag", "3a", 0, 0, 0], ["Sn", "3b", 0, 0, 0.5], ["S", "6c", 0, 0, 0.2529], ["O", "6c", 0, 0, 0.3197], ["O", "18f", 0.0093, 0.2897, 0.7714]], "relaxed_in": "r²SCAN", "starting_structure": "a calculated one from the Alexandria database"}, "values": {"sites": {"Ag": {"Vzz_1e21_V_per_m2": 0.83, "asymmetry": 0.0}, "Sn": {"Vzz_1e21_V_per_m2": -1.77, "asymmetry": 0.0}, "S": {"Vzz_1e21_V_per_m2": -3.09, "asymmetry": 0.0, "isotope": "33S", "quadrupole_coupling_size_MHz": 5.19, "highest_NQR_line_MHz": 2.6}, "O1": {"Vzz_1e21_V_per_m2": 12.2, "asymmetry": 0.0, "Vzz_axis": "along c (towards a neighbouring S)", "isotope": "17O", "quadrupole_coupling_size_MHz": 7.54, "highest_NQR_line_MHz": 2.26}, "O2": {"Vzz_1e21_V_per_m2": 14.2, "asymmetry": 0.39, "Vzz_axis": "towards a neighbouring S", "isotope": "17O", "quadrupole_coupling_size_MHz": 8.76, "highest_NQR_line_MHz": 2.56}}}, "ground_state": {"method": "r²SCAN", "program": "dft", "energy_above_hull_meV_per_atom": 108, "magnetic_order": "antiferromagnetic"}, "notes_on_the_results": {"notes": ["By Löwdin's projections, O1's p orbital along the axis of Vzz holds 1.45 electrons, and the two across it 1.75 each on average; O2's p orbital along the axis of Vzz holds 1.42 electrons, and the two across it 1.78 each on average. These counts move charge from anions to cations, so they compare only between sites with like neighbours, and to about 0.03 electron. In our tests such counts followed large changes of a gradient, but not always those of about 10%.", "The remaining notes are on the crystal's structure and ground state.", "In r²SCAN, a gap as narrow as this crystal's is often half the real one, or less."]}, "run_times": {"this_property": ["r²SCAN single point with electric field gradients (24 atoms, 128 k-points, spin-polarised): 15 s on 16 vCPUs (AMD EPYC).", "r²SCAN single point (24 atoms, 128 k-points, spin-polarised): 24 s on 16 vCPUs (AMD EPYC).", "Together these used 10 vCPU-minutes."]}}